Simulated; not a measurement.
{"property": "core-level binding energies and their shifts (XPS)", "surface": "amorphous InGaZnO₄ with 6.9 OH per nm²", "species": "What this step leaves on the surface.", "step": "Later ligand exchange, on amorphous InGaZnO₄ with 6.9 OH per nm²: first SiH(NMe₂)₃ binds at O–H and loses NMe₂ as HNMe₂; and in this step the grafted group loses NMe₂ as HNMe₂ to another O–H", "equation": "O–H* + O–SiH(NMe₂)₂* → (O)₂SiH(NMe₂)* + HNMe₂", "notation": "A star marks what is bound to the surface. The atoms before a grafted atom count the surface's hydrogens that its ligands have taken, and it may be bonded to more. NMe₂ is dimethylamido.", "molecules": ["SiH(NMe₂)₃, tris(dimethylamino)silane (3DMAS)", "HNMe₂, dimethylamine"], "structure_from": "r²SCAN+rVV10 in our DFT code relaxed it, after a search with a learned potential. In that functional the step's energy is +0.23 eV, where a negative one is downhill. That doesn't show that the step occurs, and the product may have lower forms.", "series": ["Core levels after a step on several surfaces: first SiH(NMe₂)₃ binds at X–H and loses NMe₂ as HNMe₂; and in this step the grafted group loses NMe₂ as HNMe₂ to another X–H, changing the surface", "Core levels after a step on amorphous InGaZnO₄ with 6.9 OH per nm²: first SiHL₃ binds at O–H and loses L as HL; and in this step the grafted group loses L as HL to another O–H, changing the ligand L", "Core levels after a step on amorphous InGaZnO₄ with 6.9 OH per nm²: first a precursor of Si binds at O–H and loses NMe₂ as HNMe₂; and in this step the grafted group loses NMe₂ as HNMe₂ to another O–H, changing the rest of the precursor", "Core levels after a step on amorphous InGaZnO₄ with 6.9 OH per nm²: SiH(NMe₂)₃ loses one NMe₂ after another, the first as it arrives from the gas, changing the number of ligands already lost"], "slab": "The slab was cut from a glass that the learned potential PET-MAD-S 1.6 quenched from the melt, and that r²SCAN+rVV10 relaxed to zero stress. Its lower part is held, and carries three split water molecules. That potential placed the water, and annealed the slab, and r²SCAN+rVV10 then chose among several forms. Here its cell has 55 O, 12 Zn, 12 In, 12 Ga, 19 H, Si, 2 C and N in all, on 1.16 nm², which makes 0.86 of the added species per nm². This is one patch of 1.2 nm² of one glass, whose sites differ from each other and from other patches'. The clean face is metastable, as a rearranged form of a slab of 105 atoms lies about 0.4 eV lower in r²SCAN+rVV10.", "definition": "A binding energy is the energy that takes one electron out of that atom's core shell, with the other electrons relaxed and the nuclei held, as in the main line of an X-ray photoelectron spectrum (XPS). It counts from the clean face's vacuum level, with the substrate's own lines held where they are on the clean face, as spectra are aligned in practice. A measured spectrum counts from the sample's Fermi level, and so lies several eV lower, so it's the distances between the lines here, the substrate's included, that compare with one. A shift is this line less the other, so that a positive one is a higher binding energy. Its initial-state part is the change in the depth of the shell's Kohn–Sham level without a hole, and its final-state part is the rest, which is negative where the hole is better screened. Satellites, multiplets and vibrations are left out.", "method": "Plane-wave PAW DFT in VASP 6.6.1, in r²SCAN, HSE06 and PBEsol, all on that one structure, with a cutoff of 450 eV, real-space projectors, Gaussian smearing of 0.05 eV, the Γ point, and the Coulomb kernel cut off across the vacuum. The PAW files are O, Zn, In_d, Ga_d, H, Si_GW, C and N_GW. Each energy is the difference of two self-consistent total energies, with and without the hole (ΔSCF). The hole is spherical and has no spin, and the rest of the core is frozen. The runs have no spin. The electron leaves the slab. Our own classical correction turns the thin slab, with a hole in every cell, into a thick solid with one hole. It treats the hole as a charge in a layered dielectric (after Komsa and Pasquarello, Phys. Rev. Lett. 110, 095505, 2013), whose permittivity is the slab's own answer to a field in r²SCAN. With a hole the bands' fillings are held, with few or no empty bands, so VASP's warnings of too few bands and of their order are expected. The energy is minimised until a step gains under 3 meV, or for at most 16 steps (twice, if those still gain over 30), in PBEsol from the ground state's orbitals, and then in each other functional from the last one's. That aims at the state which grows out of the ground state, though where the hole pulls an empty level down, electrons can drift into it. Charges are Bader's, from critic2, and count the hole's own. They're only a rough guide to a shift, since a hole makes its atom's basin swell, and the border between two atoms of one element moves easily. So a species' gain of Bader electrons overstates what the hole draws from the slab, most of all where its atom is bonded to the surface. A bond here is a distance within about 0.4 Å of the sum of two covalent radii. For H that is 0.3 Å, so a line's fragment may be named without an H that bridges to the surface.", "scale": "The calculation gives only differences, so each functional is made to match one measured line of each element, which no shift depends on: Si 2p3/2 at 107.1 eV in SiH4 gas (our estimate from the 107.3 eV that Ozaki et al., 2016 give for Si 2p, which we take for the doublet's centre); N 1s at 405.52 eV in NH3 gas (as given by Jana and Herbert, 2023); C 1s at 290.84 eV in CH4 gas (as given by Wang and Chong, 2025); O 1s at 539.9 eV in H2O gas (as given by Ozaki et al., 2016); Ga 2p3/2 at 1116.4 eV from the Fermi level in gallium (as given by the X-Ray Data Booklet), with HSE06 made to match r²SCAN on GaMe3 gas instead; In 3d5/2 at 443.9 eV from the Fermi level in indium (as given by the X-Ray Data Booklet), with HSE06 made to match r²SCAN on InMe3 gas instead; Zn 2p3/2 at 1021.8 eV from the Fermi level in zinc (as given by the X-Ray Data Booklet), with HSE06 made to match r²SCAN on ZnMe2 gas instead. ", "known_errors": "Our lab check was on OH, water and small molecules on oxides, half of them on TiO₂. r²SCAN missed 14 measured shifts between two lines of one element in one sample by 0.30 eV on average, or 11% of their mean size (HSE06 by 0.31 eV and PBEsol by 0.29 eV), and by 1.1 at most, and had the right sign in 14 of the 14 of 0.2 eV or more. It missed 4 distances between lines of unlike elements by 0.34 eV on average, or 0.16% (HSE06 by 0.26 eV and PBEsol by 0.53 eV), and by 0.5 at most. That met our own marks. It had no case like this one, with such a species on this sort of substrate, so these values' errors may be larger. The scale of Ga, In and Zn is set in a metallic crystal, and carries over to other materials less well. On such scales r²SCAN's binding energies of gases were off from measurements by -0.1 to +0.1 eV for Sn, -1.2 to -0.3 eV for Ti, -1.1 to -0.3 eV for Cr, +0.3 to +0.4 eV for Fe and +0.2 to +0.9 eV for Co (at most 0.3%), and no other element was tested. A distance between such a line and another element's has that error too, and shifts between like compounds should be surer. On the molecules by which we chose the PAW files, r²SCAN's shifts differed on average from those of all-electron PySCF, whose whole core relaxes, by 0.18 eV for Si (7%; 6 molecules; 0.11 eV in the final-state part alone), 0.04 eV for N (1%; 8 molecules; 0.02 eV in the final-state part alone), 0.05 eV for C (1%; 10 molecules; 0.03 eV in the final-state part alone), 0.03 eV for O (2%; 8 molecules; 0.05 eV in the final-state part alone), 0.04 eV for Ga (2%; 4 molecules; 0.29 eV in the final-state part alone), 0.04 eV for In (2%; 3 molecules; 0.08 eV in the final-state part alone) and 0.14 eV for Zn (6%; 3 molecules; 0.29 eV in the final-state part alone). In tests on a few insulators and semiconductors, a line moved by 0.03 eV on average and 0.16 at most with the holes twice as far apart, at the same coverage (21 holes, in PBEsol); by 0.03 eV on average and 0.10 at most with a thicker slab (9 holes, in PBEsol); by 0.01 eV on average and 0.08 at most with a finer k-mesh (15 holes, in PBEsol); by 0.03 eV on average and 0.13 at most with a cutoff of 600 eV and exact projectors (9 holes, in r²SCAN). Between our thin slabs of one compound, the distance of the substrate's own lines from each other varies by up to about 0.4 eV (0.7 in SrTiO₃). No shift of a surface species from a free molecule was checked against measurements, and such a one also has the error of the face's vacuum level. The lines are for this coverage, and include the field of the species in the other cells. In three PBEsol tests outside metals, a quarter of the coverage moved a line by 0.14 to 0.37 eV, or 14 to 27% of the species' change to the vacuum level. A line also depends on its structure: bonds 0.02 Å shorter moved one molecule's Hf 4f by 0.22 eV.", "substrate": {"about": "Its own lines are of a hole on one atom near the clean slab's middle, which is only 5 Å under its outermost atoms, moved by their initial-state shifts to the mean of that element's atoms there.", "binding_energy_eV": {"In 3d5/2": {"r²SCAN": 448.97, "HSE06": 449.05, "PBEsol": 448.82}, "Ga 2p3/2": {"r²SCAN": 1121.72, "HSE06": 1121.84, "PBEsol": 1121.49}, "Zn 2p3/2": {"r²SCAN": 1025.85, "HSE06": 1025.97, "PBEsol": 1025.75}, "O 1s": {"r²SCAN": 534.55, "HSE06": 534.54, "PBEsol": 534.64}}, "standard_deviation_of_those_atoms'_levels_in_r²SCAN_eV": {"In": 0.35, "Ga": 0.36, "Zn": 0.21, "O": 0.43}, "electronic_permittivity_in_the_slab's_middle_in_r²SCAN": 4.0, "change_of_the_vacuum_level_from_the_clean_face's_in_r²SCAN_eV": 0.11}, "lines": [{"line": "Si 2p3/2", "atom": "Si1", "which_is": "Si in C2H7NSi, bonded to H and N, and to 2 O of the surface", "atoms_like_it_with_itself": 1, "bond_lengths_ang": {"H": [1.48], "N": [1.75], "surface O": [1.62, 1.63]}, "height_over_the_clean_face's_outermost_heavy_atom_ang": 0.5, "binding_energy_eV": {"r²SCAN": 105.96, "HSE06": 106.01, "PBEsol": 105.81}, "shifts": [{"from": "free SiH(NMe2)3's Si bonded to H and 3 N", "eV": {"r²SCAN": -0.2, "HSE06": -0.19, "PBEsol": -0.27}, "initial-state_part_in_r²SCAN_eV": 0.49, "final-state_part_in_r²SCAN_eV": -0.69}], "in_r²SCAN": {"bader_charge_without_and_with_the_hole_e": [3.04, 2.91], "species'_gain_of_bader_electrons_with_the_hole": 0.45, "correction_for_the_hole's_images_already_included_eV": 2.92}}, {"line": "N 1s", "atom": "N2", "which_is": "N in C2H7NSi, bonded to 2 C and Si", "atoms_like_it_with_itself": 1, "bond_lengths_ang": {"C": [1.45, 1.46], "Si": [1.75]}, "hydrogen_bonds": ["accepted from O, 2.11 Å from the H"], "height_over_the_clean_face's_outermost_heavy_atom_ang": 0.0, "binding_energy_eV": {"r²SCAN": 403.09, "HSE06": 403.14, "PBEsol": 403.2}, "shifts": [{"from": "free SiH(NMe2)3's N bonded to 2 C and Si", "eV": {"r²SCAN": -0.65, "HSE06": -0.64, "PBEsol": -0.71}, "initial-state_part_in_r²SCAN_eV": 0.35, "final-state_part_in_r²SCAN_eV": -1.0}], "in_r²SCAN": {"bader_charge_without_and_with_the_hole_e": [-1.52, -1.33], "species'_gain_of_bader_electrons_with_the_hole": 0.18, "correction_for_the_hole's_images_already_included_eV": 2.89}}, {"line": "C 1s", "atom": "C3", "which_is": "C in C2H7NSi, bonded to 3 H and N", "atoms_like_it_with_itself": 2, "bond_lengths_ang": {"H": [1.09, 1.1, 1.1], "N": [1.46]}, "height_over_the_clean_face's_outermost_heavy_atom_ang": 1.1, "binding_energy_eV": {"r²SCAN": 290.46, "HSE06": 290.51, "PBEsol": 290.38}, "shifts": [{"from": "free SiH(NMe2)3's C bonded to 3 H and N", "eV": {"r²SCAN": -0.67, "HSE06": -0.63, "PBEsol": -0.74}, "initial-state_part_in_r²SCAN_eV": 0.22, "final-state_part_in_r²SCAN_eV": -0.89}], "in_r²SCAN": {"bader_charge_without_and_with_the_hole_e": [0.33, -0.76], "species'_gain_of_bader_electrons_with_the_hole": 0.12, "range_of_the_like_atoms'_initial-state_shifts_from_this_one_eV": [0.0, 0.13], "correction_for_the_hole's_images_already_included_eV": 3.03}}, {"line": "O 1s", "atom": "O4", "which_is": "surface O bonded to Ga, and to Si of the species", "atoms_like_it_with_itself": 2, "bond_lengths_ang": {"Ga": [1.81], "species Si": [1.62]}, "height_over_the_clean_face's_outermost_heavy_atom_ang": -0.3, "binding_energy_eV": {"r²SCAN": 535.57, "HSE06": 535.56, "PBEsol": 535.6}, "shifts": [{"from": "the substrate's own line", "eV": {"r²SCAN": 1.03, "HSE06": 1.03, "PBEsol": 0.95}, "initial-state_part_in_r²SCAN_eV": -0.09, "final-state_part_in_r²SCAN_eV": 1.12}], "in_r²SCAN": {"bader_charge_without_and_with_the_hole_e": [-1.48, -0.85], "range_of_the_like_atoms'_initial-state_shifts_from_this_one_eV": [0.0, 0.15], "correction_for_the_hole's_images_already_included_eV": 2.79}}], "agreement_of_the_functionals": {"shifts_whose_sign_they_agree_on": 4, "shifts_whose_sign_they_disagree_on": 0, "their_mean_span": "0.08 eV, or 13% of the shifts' mean size"}, "clean_face's_top_atoms'_binding_energies_in_r²SCAN_eV": ["O bonded to H, Ga and In, 2.7 Å deep: 535.99", "O bonded to H, Ga and In, 0.3 Å deep: 537.20", "O bonded to H and Ga, 0.0 Å deep: 536.09", "O bonded to H and Ga, 0.4 Å deep: 536.46", "O bonded to H and 2 Zn, 1.8 Å deep: 536.45", "O bonded to H, In and Zn, 0.5 Å deep: 535.83"], "structure": {"about": "In Å, with z along the outward normal. The atoms with lines are numbered, and the rest of the species and the slab's nearest atoms follow.", "cell_ang": [[10.829, 0.0, 0.0], [0.318, 10.751, 0.0], [0.0, 0.0, 24.0]], "atoms": ["Si1 0.00 0.00 0.00", "N2 -1.59 -0.58 -0.45", "C3 -2.51 -1.02 0.60", "O4 0.36 1.36 -0.80", "H -0.05 0.29 1.45", "C -1.58 -1.52 -1.56", "H -2.47 -0.35 1.45", "H -2.28 -2.04 0.96", "H -3.54 -1.03 0.21", "H -1.10 -2.47 -1.28", "H -2.60 -1.71 -1.91", "H -1.01 -1.13 -2.41", "O 1.07 -1.19 -0.32", "Ga 1.00 1.48 -2.49", "H -2.47 -3.88 -1.12", "H -2.78 0.81 -1.47", "H -4.30 -0.38 -2.80", "O -0.12 0.81 -3.80", "O -2.57 -4.61 -1.74", "O -4.83 -1.10 -3.21", "Zn -2.03 0.94 -3.87", "O -3.25 0.97 -2.31", "Ga -1.44 -4.49 -3.23", "H 2.97 2.18 -0.09", "O -1.89 -3.12 -4.34", "O 2.29 0.16 -2.75", "O 5.67 -3.40 -0.81", "O 1.67 3.09 -3.01", "Ga 2.38 -1.25 -1.53", "H 5.19 -3.34 0.02", "In -3.84 -2.27 -4.74", "O 0.45 -4.76 -2.98", "O 1.04 -1.98 -4.79", "O -2.83 -0.38 -5.10", "Ga 1.01 -0.14 -4.91", "O 4.19 -0.99 -1.08"]}, "run_times": ["the ground state of a slab in VASP, in PBEsol and then r²SCAN and then HSE06, with its answer to a field (114 atoms): 1,698 s on 16 vCPUs (Intel Xeon).", "a core hole of a slab in VASP, in PBEsol and then r²SCAN and then HSE06, 4 runs (114 atoms): 992 to 1,285 s each on 16 vCPUs (AMD EPYC, Intel Xeon)."]}